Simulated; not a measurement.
{"formula": "YGaI", "space_group": "P-3m1", "property": "orbital make-up of the electronic states", "method": {"name": "r²SCAN+rVV10, with Löwdin's projections of the states", "program": "our DFT code", "known_error": "In our tests on 61 crystals, our DFT code and VASP agreed within 0.05 eV on a centre and 1 point on a share nine times in ten, but another choice of orbitals often changes a share by 10 to 60% of itself, and typically moves a centre by 0.1 eV, or by 0.3 for an early metal's d and 0.7 for a metal's p."}, "notes": ["Our DFT code projects the states on free atoms' orbitals, made orthogonal by Löwdin's method, and our own script averages over energy, so counts and shares are approximate.", "A shell's centre is the mean energy of the middle 80% of its filled states, over all its element's atoms, and its marks are the means around their 10% and 90% points. Its count includes its share of the bonds, so a formally empty shell has one too.", "Energies are from the Fermi level, and states are counted down to −17 eV. A shell may have gaps between its marks, so its centre is a mean and needn't be a level. Weight in a distant band can pull a mark far out, and the centre too.", "Densities of states are of both spins, and are converged to about 5%, except beside narrow peaks and in dips. Those at the Fermi level are averaged over about 0.1 eV, so beside a steep edge they take in its tail.", "The rest of the states lies in shells that aren't named, such as most elements' outer s, or in no orbital, as between the atoms. Most metals' empty p shells aren't projected on, so their neighbours' counts and shares take in part of that weight.", "The d shell of Y is wide enough to take in part of the neighbours' states, so its weight in the filled states and at the Fermi level can be too high.", "These states are calculated without spin–orbit coupling, which would split I 5p."], "structure": {"cell": {"a": 4.158, "c": 11.46}, "sites": [["Y", "2c", 0, 0, 0.1756], ["Ga", "2d", "1/3", "2/3", 0.0286], ["I", "2d", "1/3", "2/3", 0.6499]], "relaxed_in": "r²SCAN+rVV10", "starting_structure": "a calculated one from the Materials Project"}, "values": {"filled_shells": {"Y 4d": {"electrons_per_atom": 2.0, "centre_eV": null, "lower_mark_eV": null, "upper_mark_eV": -0.5}, "Ga 4s": {"electrons_per_atom": 1.0, "centre_eV": -7.07, "lower_mark_eV": -9.5, "upper_mark_eV": -3.3}, "Ga 4p": {"electrons_per_atom": 2.4, "centre_eV": -2.9, "lower_mark_eV": null, "upper_mark_eV": -1.0}, "I 5p": {"electrons_per_atom": 5.2, "centre_eV": -4.06, "lower_mark_eV": -5.1, "upper_mark_eV": -3.0}}, "states_at_the_fermi_level_per_eV_per_atom": 0.21, "mean_states_per_eV_per_atom_in_ranges_from_the_fermi_level": {"−1.5 to 0 eV": 0.29, "−0.3 to 0 eV": 0.18, "0 to 0.3 eV": 0.18, "0 to 1.5 eV": 0.23}, "shares_at_the_fermi_level_percent": {"Y 4d": 74, "Ga 4p": 14, "I 5p": 6, "Ga 4s": 1, "the rest": 4}, "states_at_the_fermi_level_per_eV_per_atom_of_its_element": {"Y 4d": 0.47, "Ga 4s": 0.009, "Ga 4p": 0.087, "I 5p": 0.04}}, "ground_state": {"method": "r²SCAN+rVV10", "program": "our DFT code", "energy_above_hull_meV_per_atom": 0, "magnetic_order": "none"}, "notes_on_the_results": {"notes": ["Part of Y 4d lies far down, among the s bands, which pull its lower mark down to −8.3 eV, and can pull its centre too, which comes out at −2.85 eV, so neither is given as a value.", "Part of Ga 4p lies far down, among the s bands, which pull its lower mark down to −7.3 eV, so that isn't given as a value.", "Within 1.5 eV of the Fermi level the density of states, per eV and atom and averaged over about 0.1 eV, is highest (0.54) at −1.05 eV. It stays above half of that from −1.23 to −0.58 eV. Within 1.5 eV of the Fermi level it is lowest (0.16) at −1.35 eV."]}, "run_times": {"this_property": ["Our DFT code, r²SCAN+rVV10 single point with density of states (6 atoms, 300 k-points, 1,944-point k-mesh for the density of states): 11 s on 16 vCPUs (AMD EPYC)."]}}